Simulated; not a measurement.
{"formula": "RhTeI", "space_group": "P2_1/m", "property": "band gap", "method": {"name": "HSE06, without phonons or spin–orbit coupling, but for the values that name the coupling", "program": "dft", "known_error": "In our tests on 13 compounds of Ru, Rh or Os without moments, to which it gave under 2.3 eV, HSE06's gap was always wider than the measured one, by 0.35 eV on average."}, "notes": ["HSE06's band edges were sought on its k-mesh, at points where the ground state's bands lie at or near their edges, and where its own levels pointed to a narrower gap. So a place that symmetry doesn't fix is usually taken from those bands, and is only rough.", "The change that spin–orbit coupling makes to the gap is from HSE06 made self-consistent with it.", "Coordinates of k are in the reciprocal axes of the conventional cell."], "caution": "The crystal's structure or ground state is in some doubt; see the notes after the results.", "structure": {"cell": {"a": 6.979, "b": 3.864, "c": 6.196, "beta": 92.15}, "sites": [["Rh", "2e", 0.2426, 0.25, 0.006], ["Te", "2e", 0.9192, 0.25, 0.7859], ["I", "2e", 0.59, 0.25, 0.2463]], "relaxed_in": "r²SCAN+rVV10", "starting_structure": "a calculated one from the Alexandria database"}, "values": {"band_gap_eV": 1.13, "gap_type": "indirect", "valence_top_at": "Γ", "conduction_bottom_at": "near k = (0.45, 0, −0.3)", "least_direct_gap_eV": 1.39, "least_direct_gap_at": "near k = (0.5, 0, −0.29)", "band_gap_with_spin_orbit_eV": 0.92, "least_direct_gap_with_spin_orbit_eV": 1.26}, "ground_state": {"method": "r²SCAN+rVV10", "program": "dft", "energy_above_hull_meV_per_atom": 7, "band_gap_eV": 0.67, "band_gap_with_spin_orbit_eV": 0.53, "magnetic_order": "none"}, "notes_on_the_results": {"notes": ["The remaining notes are on the crystal's structure and ground state.", "The crystal's relaxation moved far from the starting structure.", "The crystal lies 7 meV per atom above another structure of this formula, one from our own calculations in space group F-43m."]}, "run_times": {"this_property": ["HSE06 single point with band energies, 2 runs (6 atoms): 7 s (45 k-points, bands at 3 k-points) and 34 s (96 k-points, bands at 11 k-points) on 16 vCPUs.", "HSE06 single point (6 atoms, 96 k-points): 32 s on 16 vCPUs (Intel Xeon).", "HSE06+SOC single point with band energies (6 atoms, 45 k-points, bands at 3 k-points): 1.7 min on 16 vCPUs (Intel Xeon).", "Together these used 47 vCPU-minutes."]}}